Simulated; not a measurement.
{"formula": "CaS", "space_group": "Fm-3m", "property": "surface energy and band edges", "of": {"face": "(1 0 0)", "termination": "CaS, with CaS at 2.85 Å beneath it as cut"}, "method": {"name": "r²SCAN on a slab, with HSE06 for the band edges that are marked so", "program": "dft", "known_error": "In our tests on ten faces, ionisation energies were on average 0.4 eV off in HSE06 and 0.8 in r²SCAN, and up to 1.1 and 1.7 too low (MgO), and seven faces' affinities 0.3 and 0.4 eV off on average, and up to 0.9 and 1.2; the surface energy is untested."}, "notes": ["The cut breaks 12.3 Ca–S (2.85 Å) bonds per nm², for the two new faces together.", "The slab is bare and stoichiometric. A learned potential (PET-OMat) chose its cut and starting positions, from which r²SCAN relaxed it, with its middle held. A reconstruction may have been missed.", "The remaining notes are on the crystal's structure and ground state.", "The gap in r²SCAN is typically 20 to 30% too narrow, by our tests."], "structure": {"cell": {"a": 5.696}, "sites": [["Ca", "4a", 0, 0, 0], ["S", "4b", 0.5, 0.5, 0.5]], "relaxed_in": "r²SCAN", "starting_structure": "a measured one from the Crystallography Open Database", "slab": {"atoms": 14, "thickness_A": 19.9, "surface_cell": {"a": 4.03, "b": 4.03, "gamma": 90.0}}}, "values": {"surface_energy_J_per_m2": 0.51, "ionisation_energy_eV": 5.05, "electron_affinity_eV": 2.25, "ionisation_energy_hse06_eV": 5.4, "electron_affinity_hse06_eV": 1.99, "gap_at_face_eV": 2.8, "tensile_surface_stress_averaged_over_directions_N_per_m": 1.1, "outer_atoms_move_out_from_slab_middle_A": {"Ca": -0.07, "S": 0.02}}, "ground_state": {"method": "r²SCAN", "program": "dft", "energy_above_hull_meV_per_atom": 0, "magnetic_order": "none"}, "run_times": {"this_property": ["The learned potential PET-OMat, first guess at the structure, which DFT may not use (2 atoms): 7 s on 4 vCPUs (AMD EPYC).", "The learned potential PET-OMat, screening and relaxations of candidate slabs, 3 runs (at most 128 atoms): from 20 s (1 face) to 32 s (7 faces) on 16 vCPUs (AMD EPYC), summing to 77 s.", "r²SCAN relaxation in a fixed cell, 3 runs (cell with vacuum): from 12 s (10 atoms, 16 k-points, 3 steps) to 25 s (16 atoms, 12 k-points, 4 steps) on 4 vCPUs (AMD EPYC), summing to 52 s.", "r²SCAN relaxation in a fixed cell, 7 runs (cell with vacuum): from 11 s (22 atoms, 12 k-points, 4 steps) to 35 s (64 atoms, 6 k-points, 4 steps) on 16 vCPUs (AMD EPYC), summing to 2.1 min.", "r²SCAN single point, 16 runs: from 5 s (10 atoms, 9 k-points, cell with vacuum) to 53 s (32 atoms, 12 k-points, cell with vacuum) on 4 vCPUs (AMD EPYC), summing to 4.9 min.", "r²SCAN single point, 4 runs (cell with vacuum): from 13 s (32 atoms, 16 k-points) to 31 s (64 atoms, 8 k-points) on 16 vCPUs (AMD EPYC), summing to 85 s.", "r²SCAN single point with band energies, 3 runs: from 4 s (2 atoms, 6×6×6 k-mesh, bands at 1 k-point) to 22 s (14 atoms, 25 k-points, bands at 23 k-points, cell with vacuum) on 4 vCPUs (AMD EPYC), summing to 30 s.", "r²SCAN single point with band energies, 4 runs (cell with vacuum): from 17 s (22 atoms, 20 k-points, bands at 33 k-points) to 90 s (64 atoms, 8 k-points, bands at 18 k-points) on 16 vCPUs (AMD EPYC), summing to 3.1 min.", "HSE06 single point (2 atoms, 6×6×6 k-mesh): 16 s on 16 vCPUs (Intel Xeon).", "HSE06 single point, 5 runs (cell with vacuum): from 7 s (10 atoms, 9 k-points) to 47 s (48 atoms, 3 k-points) on 16 vCPUs (AMD EPYC), summing to 2.4 min.", "Together these used 3.2 vCPU-hours.", "These runs were for 5 cuts of its faces together."]}}